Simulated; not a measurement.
{"formula": "MnPd14Au", "space_group": "P4/mmm", "property": "orbital make-up of the electronic states", "method": {"name": "r²SCAN, with Löwdin's projections of the states", "program": "our DFT code", "known_error": "In our tests on 61 crystals, our DFT code and VASP agreed within 0.05 eV on a centre and 1 point on a share nine times in ten, but another choice of orbitals often changes a share by 10 to 60% of itself, and typically moves a centre by 0.1 eV, or by 0.3 for an early metal's d and 0.7 for a metal's p."}, "notes": ["Our DFT code projects the states on free atoms' orbitals, made orthogonal by Löwdin's method, and our own script averages over energy, so counts and shares are approximate.", "A shell's centre is the mean energy of the middle 80% of its filled states, over all its element's atoms, and its marks are the means around their 10% and 90% points. Its count includes its share of the bonds, so a formally empty shell has one too.", "Energies are from the Fermi level, and states are counted down to −12 eV. A shell may have gaps between its marks, so its centre is a mean and needn't be a level. Weight in a distant band can pull a mark far out, and the centre too.", "Densities of states are of both spins, and are converged to about 5%, except beside narrow peaks and in dips. Those at the Fermi level are averaged over about 0.1 eV, so beside a steep edge they take in its tail.", "The rest of the states lies in shells that aren't named, such as most elements' outer s, or in no orbital, as between the atoms. Most metals' empty p shells aren't projected on, so their neighbours' counts and shares take in part of that weight.", "These states are calculated without spin–orbit coupling, which would split Au 5d.", "The remaining notes are on the crystal's structure and ground state.", "r²SCAN can give a metal moments that are too large, or that the real one lacks, and can choose the wrong order."], "values": {"filled_shells": {"Mn 3d": {"electrons_per_atom": 5.4, "centre_eV": -2.8, "lower_mark_eV": -4.5, "upper_mark_eV": -1.0}, "Pd 4d": {"electrons_per_atom": 9.3, "centre_eV": -2.49, "lower_mark_eV": -4.6, "upper_mark_eV": -0.5}, "Au 5d": {"electrons_per_atom": 9.7, "centre_eV": -4.18, "lower_mark_eV": -5.4, "upper_mark_eV": -1.3}}, "states_at_the_fermi_level_per_eV_per_atom": 1.11, "mean_states_per_eV_per_atom_in_ranges_from_the_fermi_level": {"−1.5 to 0 eV": 1.77, "−0.3 to 0 eV": 1.59, "0 to 0.3 eV": 0.81, "0 to 1.5 eV": 0.41}, "shares_at_the_fermi_level_percent": {"Pd 4d": 91, "Au 5d": 2, "the rest": 7}, "states_at_the_fermi_level_per_eV_per_atom_of_its_element": {"Mn 3d": 0.088, "Pd 4d": 1.16, "Au 5d": 0.32}}, "structure": {"cell": {"a": 5.541, "c": 7.868}, "sites": [["Mn", "1a", 0, 0, 0], ["Pd", "1b", 0, 0, 0.5], ["Pd", "1d", 0.5, 0.5, 0.5], ["Pd", "2e", 0, 0.5, 0.5], ["Pd", "2f", 0, 0.5, 0], ["Pd", "8r", 0.2475, 0.2475, 0.2497], ["Au", "1c", 0.5, 0.5, 0]], "relaxed_in": "r²SCAN", "starting_structure": "a calculated one from the Alexandria database"}, "ground_state": {"method": "r²SCAN", "program": "our DFT code", "energy_above_hull_meV_per_atom": 4, "magnetic_order": "ferromagnetic"}, "notes_on_the_results": {"notes": ["Within 1.5 eV of the Fermi level the density of states, per eV and atom and averaged over about 0.1 eV, is highest (2.03) at −0.40 eV. Within 1.5 eV of the Fermi level it is lowest (0.24) at +1.00 eV."]}, "run_times": {"this_property": ["Our DFT code, r²SCAN single point with density of states (16 atoms, 245 k-points, 1,296-point k-mesh for the density of states, spin-polarised): 58 s on 16 vCPUs (AMD EPYC)."]}}